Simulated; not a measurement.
{"formula": "SrMn2S4", "space_group": "Fdd2", "property": "refractive index and optical absorption", "method": {"name": "r²SCAN by independent particles, moved to HSE06's gap, without excitons, local fields, phonons or spin–orbit coupling", "program": "dft", "known_error": "We have no test on magnets, and in our tests on 54 other crystals with direct gaps over 1.2 eV, it missed the refractive index measured below the gap by 3% on average."}, "notes": ["In a magnet one shift for all transitions is crude, and those within an ion's own shell, which colour many such crystals, are missing.", "HSE06 can hold up moments and open a false gap in a compound that is really a metal, as many with one d electron or a mixed valence are.", "The onsets share the error of HSE06's gap. In our tests on 44 magnetic insulators of 3d metals, HSE06 missed the measured gap, mostly an edge of absorption, by 0.7 eV on average, and was usually too wide.", "Coordinates of k are in the reciprocal axes of the conventional cell.", "The remaining notes are on the crystal's structure and ground state.", "r²SCAN can choose the wrong magnetic order, or give one to a crystal that really has none."], "caution": "The crystal's structure or ground state is in some doubt; see the notes after the results.", "structure": {"cell": {"a": 11.177, "b": 14.021, "c": 7.877}, "sites": [["Sr", "8a", 0, 0, 0], ["Mn", "16b", 0.0977, 0.0984, 0.5883], ["S", "16b", 0.0503, 0.1249, 0.305], ["S", "16b", 0.111, 0.4172, 0.1168]], "relaxed_in": "r²SCAN", "starting_structure": "a calculated one from the Alexandria database"}, "values": {"refractive_index_at_long_wavelengths": 2.77, "electronic_permittivity": 7.68, "refractive_index_at_589_nm": 3.0, "refractive_index_at_589_nm_by_polarisation": {"along a": 3.73, "along b": 2.32, "along c": 2.78}, "birefringence_at_long_wavelengths": 0.598, "birefringence_at_589_nm": 1.402, "abbe_number": null, "onset_of_direct_absorption_at_1_per_μm_eV": 1.4, "onset_above_band_gap_eV": 0.37, "onset_of_direct_absorption_at_10_per_μm_eV": 1.81, "direct_absorption_at_589_nm_per_μm": 18, "efficiency_of_an_ideal_solar_cell_0.5_μm_thick_by_direct_absorption_percent": 21.8}, "ground_state": {"method": "r²SCAN", "program": "dft", "energy_above_hull_meV_per_atom": 40, "magnetic_order": "antiferromagnetic"}, "notes_on_the_results": {"notes": ["Every transition is moved up by 0.52 eV, which makes the least direct gap 1.38 eV, as in HSE06. The band gap in HSE06 is 1.03 eV, and without phonons nothing is absorbed between the two.", "The transition across r²SCAN's least direct gap, at the zone-boundary point k = (1, 0, 0), is weak: its Kane energy 2|p|²/m is 0.48 eV, as a mean over polarisations (0.00 along a, 0.20 along b and 1.2 along c). The first transition at that point whose mean Kane energy is 1 eV or more lies 0.26 eV higher.", "Some polarisation reaches 1 per μm at 1.38 eV, and at 1.63 eV all of them do, a spread of 0.25 eV. By axis, it is first reached at 1.63 eV along a, 1.48 eV along b and 1.38 eV along c.", "Up to 8 eV, the mean ε₂, smoothed by 0.1 eV, has peaks of 6.2 at 3.3 eV, 6.3 at 4.0 eV and 5.0 at 7.6 eV.", "Light of 589 nm lies above the direct gap, so the index there is the real part of a complex one, which we haven't tested and which can change fast with the wavelength. The mean index doesn't rise from 656 nm to 486, where it is 3.33 and 2.85, so it has no Abbe number.", "Sunlight (AM1.5G) offers 46.7 mA/cm² above the band gap of 1.03 eV, of which a film 500 nm thick on a mirror, with no reflection at its front, absorbs 32.5 by direct transitions. With only the radiative loss of a perfect absorber with that gap, a film's efficiency would be 21.8%. With so indirect a gap a real film also absorbs with a phonon's help, as silicon does, and could be far more efficient.", "The remaining notes are on the crystal's structure and ground state.", "Without a U, the gap in r²SCAN of a compound with moments on an open d shell can be several times too narrow."]}, "run_times": {"this_property": ["HSE06 single point with band energies (14 atoms, 3×3×3 k-mesh, bands at 4 k-points, spin-polarised): 71 s on 16 vCPUs (AMD EPYC).", "PBEsol+U single point, 2 runs (14 atoms, 12 k-points, spin-polarised): 13 to 14 s each on 4 vCPUs (AMD EPYC).", "PBEsol+U search for the lowest filling of the orbitals (14 atoms, 12 k-points, spin-polarised, light settings): 13 s on 4 vCPUs (AMD EPYC).", "HSE06 single point with band energies (14 atoms, 3×3×3 k-mesh, bands at 5 k-points, spin-polarised): 3.8 min on 16 vCPUs (AMD EPYC).", "r²SCAN single point with independent-particle optics, 2 runs (14 atoms, 144 k-points, spin-polarised): 67 s (1 k-point for the optics, 51 empty bands) and 25 min (89 empty bands, k·p interpolation between the k-points) on 16 vCPUs (AMD EPYC).", "Together these used 8.3 vCPU-hours."]}}